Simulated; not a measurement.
{"formula": "C10H10Cl4MnN2", "space_group": "C2/c", "property": "Bader charges", "method": {"name": "r²SCAN+rVV10, with Bader's analysis of the density", "program": "our DFT code", "known_error": "In our tests on over 100 crystals, our DFT code's and VASP's mean charges of an element differed by 0.01 e in the median, and by about 0.3 e at most, in perchlorates, where our DFT code's match a calculation with all the electrons."}, "notes": ["Sites are numbered by element in the order of the structure's list, and are given only where an element's atoms differ by 0.05 e or more.", "A Bader charge is not an oxidation state: in a salt it's usually smaller, and in an alloy it also counts how the atoms share the space.", "Our own script averages the atoms' charges, and gives any maximum of the density on a bond between two like atoms of a non-metal or metalloid to those atoms.", "The remaining notes are on the crystal's structure and ground state.", "Without a U, the gap in r²SCAN+rVV10 of a compound with moments on an open d shell can be several times too narrow.", "r²SCAN+rVV10 can choose the wrong magnetic order, or give one to a crystal that really has none."], "caution": "The crystal's structure or ground state is in some doubt; see the notes after the results.", "values": {"mean_charges_e": {"N": -1.36, "H": 0.23, "Mn": 1.44, "C": 0.2, "Cl": -0.76}, "charges_of_unlike_sites_e": {"H1": 0.16, "H2": 0.13, "H3": 0.17, "H4": 0.52, "H5": 0.17, "C1": 0.0, "C2": 0.04, "C3": 0.0, "C4": 0.49, "C5": 0.48}, "mean_basin_volumes_Å3": {"N": 12.3, "H": 4.6, "Mn": 11.4, "C": 9.8, "Cl": 30.2}}, "structure": {"cell": {"a": 15.368, "b": 12.605, "c": 6.797, "beta": 114.12}, "sites": [["N", "8f", 0.2316, 0.0842, 0.1419], ["H", "8f", 0.0501, 0.2485, 0.9069], ["H", "8f", 0.0754, 0.0899, 0.3258], ["H", "8f", 0.2165, 0.2437, 0.1862], ["H", "8f", 0.1994, 0.4132, 0.7415], ["H", "8f", 0.2422, 0.0769, 0.6005], ["Mn", "4e", 0, 0.419, 0.25], ["C", "8f", 0.0487, 0.0801, 0.835], ["C", "8f", 0.0891, 0.1747, 0.9395], ["C", "8f", 0.1028, 0.0132, 0.3958], ["C", "8f", 0.1812, 0.1744, 0.0949], ["C", "8f", 0.1952, 0.0088, 0.5488], ["Cl", "8f", 0.0998, 0.4394, 0.0233], ["Cl", "8f", 0.1115, 0.2831, 0.4825]], "relaxed_in": "r²SCAN+rVV10", "starting_structure": "a measured one from the Crystallography Open Database"}, "ground_state": {"method": "r²SCAN+rVV10", "program": "our DFT code", "energy_above_hull_meV_per_atom": 181, "magnetic_order": "antiferromagnetic", "kind_of_order_is_decided_in_this_method": false}, "notes_on_the_results": {"notes": ["The remaining notes are on the crystal's structure and ground state.", "The magnetic order is undecided, since the lowest states are too close to rank with confidence.", "The gap depends on the order: in r²SCAN+rVV10 and on the same k-points, another state, with a net moment of 5.0 μB per formula unit, has a gap that is 0.06 eV narrower."]}, "run_times": {"this_property": ["Our DFT code, r²SCAN+rVV10 single point with Bader charges (54 atoms, 75 k-points, spin-polarised): 1.9 min on 16 vCPUs (AMD EPYC)."]}}